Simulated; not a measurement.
{"formula": "K2VTe3O12", "space_group": "R-3m", "property": "effective masses", "method": {"name": "r²SCAN without spin–orbit coupling or phonons, as the bare bands' conductivity masses, averaged over each edge's carriers at 300 K", "program": "The DFT code and BoltzTraP2 26.3.1", "known_error": "We have no test on magnets or on bands as narrow as its holes', whose masses depend strongly on the functional, and whose real carriers often hop as small polarons."}, "notes": ["A carrier's mass is the harmonic mean over directions.", "The distance to the next band is the least at one k-point, among the states within 0.1 eV of the edge.", "The moments are held in their order, which a real crystal may have lost at 300 K. Another order, even of nearly the same energy, can halve or double a heavy mass.", "The remaining notes are on the crystal's structure and ground state.", "r²SCAN can choose the wrong magnetic order, or give one to a crystal that really has none."], "caution": "Some of these results are doubtful; see the notes after them.", "structure": {"cell": {"a": 7.168, "c": 17.091}, "sites": [["K", "6c", 0, 0, 0.3661], ["V", "3a", 0, 0, 0], ["Te", "9d", 0.5, 0, 0.5], ["O", "18h", 0.1292, 0.8708, 0.9397], ["O", "18h", 0.1316, 0.8684, 0.1938]], "relaxed_in": "r²SCAN", "starting_structure": "a calculated one from the Alexandria database"}, "values": {"electron_mass_mₑ": 1.3, "electron_masses_by_direction_mₑ": {"in the ab plane": 1.5, "along c": 1.1}, "electron_density_of_states_mass_mₑ": 2.4, "effective_density_of_conduction_states_at_300_K_per_cm3": 9.5e+19, "distance_to_the_next_conduction_band_of_its_spin_eV": 0.18, "hole_mass_mₑ": 15, "hole_masses_by_direction_mₑ": {"in the ab plane": 12, "along c": 33}, "hole_density_of_states_mass_mₑ": 13, "effective_density_of_valence_states_at_300_K_per_cm3": 1.2e+21, "distance_to_the_next_valence_band_of_its_spin_eV": 1.62}, "ground_state": {"method": "r²SCAN", "program": "dft", "energy_above_hull_meV_per_atom": 2, "magnetic_order": "antiferromagnetic"}, "notes_on_the_results": {"notes": ["The gap of these bands, 0.66 eV, is well under HSE06's, 2.64, but HSE06 can overstate the gaps of such compounds, so either may be the nearer.", "The magnetic cell is twice as large as the crystal's primitive cell. That folds the bands, so the next band can be the same one, brought from another wavevector.", "The remaining notes are on the crystal's structure and ground state.", "The spins lie 7.0 Å or more apart and hardly couple, so they would be paramagnetic at all but the lowest temperatures.", "Without a U, the gap in r²SCAN of a compound with moments on an open d shell can be several times too narrow."]}, "run_times": {"this_property": ["r²SCAN single point with band energies, 5 runs (36 atoms, 98 k-points, spin-polarised): from 25 s (bands at 16 k-points) to 7.8 min (bands at 320 k-points) on 16 vCPUs (Intel Xeon), summing to 15 min.", "BoltzTraP2, band interpolation and Boltzmann transport (36 atoms, 8 bands, 277 irreducible k-points): 3 s on 4 vCPUs (AMD EPYC).", "Together these used 4.0 vCPU-hours."]}}